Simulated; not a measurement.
{"series": "Ions by the loss of X from AlCl2X, in the gas", "what_changes": "the ligand X", "about": "These values are gathered from the members' own records, and the series may have further members that aren't given here. A pair of members is compared in the methods that have both. The methods disagree on it if two put it in opposite orders, each by more than any stated margin, and it's otherwise too close to tell if one is within that margin. Signs are counted likewise. A percentage is null where the mean size is within the margin. Agreement between methods doesn't show that they're right.", "quantities": [{"quantity": "the threshold at 0 K of dissociative attachment, with the electron on what is lost, in eV", "methods_and_checks": ["A threshold is the least energy that an electron has to bring for the parts at rest, with no barrier or resonance calculated, and a negative one means that the step gives out energy. Single points in PySCF, in a triple-zeta basis with diffuse functions (quadruple zeta for CCSD(T)), on ωB97X-D3(BJ) structures, with a shared spin–orbit shift and, unless the value is vertical, zero-point energy. A member may never have been made. Each ion has the lowest form that any start reached. Other isomers weren't searched for, and may lie lower. Thresholds of attachment aren't checked against measurements."], "members": [{"member": "e⁻ + AlCpCl2 → AlCl2 + Cp⁻ (X = Cp)", "ωB97M-V": 1.74, "PBE0-D3(BJ)": 1.63, "r²SCAN-D4": 1.55, "B2GP-PLYP-D3(BJ)": 1.57, "CCSD(T)": 1.62}, {"member": "e⁻ + AlHCl2 → AlCl2 + H⁻ (X = H)", "ωB97M-V": 2.85, "PBE0-D3(BJ)": 2.77, "r²SCAN-D4": 2.7, "B2GP-PLYP-D3(BJ)": 2.96, "CCSD(T)": 2.87}, {"member": "e⁻ + AlMeCl2 → AlCl2 + CH3⁻ (X = Me)", "ωB97M-V": 3.61, "PBE0-D3(BJ)": 3.5, "r²SCAN-D4": 3.42, "B2GP-PLYP-D3(BJ)": 3.54, "CCSD(T)": 3.53}, {"member": "e⁻ + AlEtCl2 → AlCl2 + C2H5⁻ (X = Et)", "ωB97M-V": 3.66, "PBE0-D3(BJ)": 3.56, "r²SCAN-D4": 3.46, "B2GP-PLYP-D3(BJ)": 3.61, "CCSD(T)": 3.58}, {"member": "e⁻ + Al(nPr)Cl2 → AlCl2 + nPr⁻ (X = nPr, propyl)", "ωB97M-V": 3.53, "PBE0-D3(BJ)": 3.4, "r²SCAN-D4": 3.28, "B2GP-PLYP-D3(BJ)": 3.44, "CCSD(T)": 3.42}, {"member": "e⁻ + Al(iPr)Cl2 → AlCl2 + iPr⁻ (X = iPr, isopropyl)", "ωB97M-V": 3.49, "PBE0-D3(BJ)": 3.34, "r²SCAN-D4": 3.2, "B2GP-PLYP-D3(BJ)": 3.42, "CCSD(T)": 3.39}, {"member": "e⁻ + Al(nBu)Cl2 → AlCl2 + nBu⁻ (X = nBu, butyl)", "ωB97M-V": 3.56, "PBE0-D3(BJ)": 3.46, "r²SCAN-D4": 3.31, "B2GP-PLYP-D3(BJ)": 3.47, "CCSD(T)": 3.43}, {"member": "e⁻ + Al(iBu)Cl2 → AlCl2 + iBu⁻ (X = iBu, isobutyl)", "ωB97M-V": 3.45, "PBE0-D3(BJ)": 3.34, "r²SCAN-D4": 3.2, "B2GP-PLYP-D3(BJ)": 3.37, "CCSD(T)": 3.34}, {"member": "e⁻ + Al(tBu)Cl2 → AlCl2 + tBu⁻ (X = tBu, tert-butyl)", "ωB97M-V": 3.23, "PBE0-D3(BJ)": 3.05, "r²SCAN-D4": 2.88, "B2GP-PLYP-D3(BJ)": 3.12, "CCSD(T)": 3.09}, {"member": "e⁻ + Al(CH2tBu)Cl2 → AlCl2 + CH2tBu⁻ (X = CH2tBu, neopentyl)", "ωB97M-V": 3.43, "PBE0-D3(BJ)": 3.33, "r²SCAN-D4": 3.18, "B2GP-PLYP-D3(BJ)": 3.35, "CCSD(T)": 3.31}, {"member": "e⁻ + Al(CH2SiMe3)Cl2 → AlCl2 + CH2SiMe3⁻ (X = CH2SiMe3, trimethylsilylmethyl)", "ωB97M-V": 2.89, "PBE0-D3(BJ)": 2.82, "r²SCAN-D4": 2.7, "B2GP-PLYP-D3(BJ)": 2.83, "CCSD(T)": 2.75}, {"member": "e⁻ + Al(CH2Ph)Cl2 → AlCl2 + CH2Ph⁻ (X = CH2Ph, benzyl)", "ωB97M-V": 2.23, "PBE0-D3(BJ)": 2.05, "r²SCAN-D4": 1.93, "B2GP-PLYP-D3(BJ)": 2.16, "CCSD(T)": 2.16}, {"member": "e⁻ + Al(CF3)Cl2 → AlCl2 + CF3⁻ (X = CF3, trifluoromethyl)", "ωB97M-V": 1.55, "PBE0-D3(BJ)": 1.54, "r²SCAN-D4": 1.47, "B2GP-PLYP-D3(BJ)": 1.53, "CCSD(T)": 1.54}, {"member": "e⁻ + Al(vinyl)Cl2 → AlCl2 + C2H3⁻ (X = vinyl, vinyl)", "ωB97M-V": 3.3, "PBE0-D3(BJ)": 3.24, "r²SCAN-D4": 3.16, "B2GP-PLYP-D3(BJ)": 3.32, "CCSD(T)": 3.28}, {"member": "e⁻ + AlPhCl2 → AlCl2 + Ph⁻ (X = Ph)", "ωB97M-V": 2.99, "PBE0-D3(BJ)": 2.95, "r²SCAN-D4": 2.86, "B2GP-PLYP-D3(BJ)": 3.01, "CCSD(T)": 2.97}, {"member": "e⁻ + Al(SiH3)Cl2 → AlCl2 + SiH3⁻ (X = SiH3, silyl)", "ωB97M-V": 1.62, "PBE0-D3(BJ)": 1.6, "r²SCAN-D4": 1.51, "B2GP-PLYP-D3(BJ)": 1.73, "CCSD(T)": 1.66}, {"member": "e⁻ + Al(SiMe3)Cl2 → AlCl2 + SiMe3⁻ (X = SiMe3, trimethylsilyl)", "ωB97M-V": 2.25, "PBE0-D3(BJ)": 2.27, "r²SCAN-D4": 2.16, "B2GP-PLYP-D3(BJ)": 2.29, "CCSD(T)": 2.22}, {"member": "e⁻ + Al(SiCl3)Cl2 → AlCl2 + SiCl3⁻ (X = SiCl3, trichlorosilyl)", "ωB97M-V": 0.03, "PBE0-D3(BJ)": 0.09, "r²SCAN-D4": 0.04, "B2GP-PLYP-D3(BJ)": 0.14, "CCSD(T)": 0.14}, {"member": "e⁻ + Al(GeH3)Cl2 → AlCl2 + GeH3⁻ (X = GeH3, germyl)", "ωB97M-V": 1.34, "PBE0-D3(BJ)": 1.3, "r²SCAN-D4": 1.2, "B2GP-PLYP-D3(BJ)": 1.44, "CCSD(T)": 1.38}, {"member": "e⁻ + AlFCl2 → AlCl2 + F⁻ (X = F)", "ωB97M-V": 3.28, "PBE0-D3(BJ)": 3.1, "r²SCAN-D4": 3.17, "B2GP-PLYP-D3(BJ)": 3.19, "CCSD(T)": 3.32}, {"member": "e⁻ + AlCl3 → AlCl2 + Cl⁻ (X = Cl)", "ωB97M-V": 1.42, "PBE0-D3(BJ)": 1.29, "r²SCAN-D4": 1.29, "B2GP-PLYP-D3(BJ)": 1.37, "CCSD(T)": 1.44}, {"member": "e⁻ + AlCl2Br → AlCl2 + Br⁻ (X = Br)", "ωB97M-V": 1.0, "PBE0-D3(BJ)": 0.88, "r²SCAN-D4": 0.86, "B2GP-PLYP-D3(BJ)": 0.96, "CCSD(T)": 0.99}, {"member": "e⁻ + AlCl2(NCO) → AlCl2 + NCO⁻ (X = NCO, isocyanato)", "ωB97M-V": 1.72, "PBE0-D3(BJ)": 1.61, "r²SCAN-D4": 1.64, "B2GP-PLYP-D3(BJ)": 1.67, "CCSD(T)": 1.64}, {"member": "e⁻ + AlCl2(NH2) → AlCl2 + NH2⁻ (X = NH2, amido)", "ωB97M-V": 3.97, "PBE0-D3(BJ)": 3.83, "r²SCAN-D4": 3.79, "B2GP-PLYP-D3(BJ)": 3.89, "CCSD(T)": 3.88}, {"member": "e⁻ + AlCl2(NHMe) → AlCl2 + NHMe⁻ (X = NHMe, methylamido)", "ωB97M-V": 3.93, "PBE0-D3(BJ)": 3.77, "r²SCAN-D4": 3.72, "B2GP-PLYP-D3(BJ)": 3.89, "CCSD(T)": 3.89}, {"member": "e⁻ + AlCl2(NHtBu) → AlCl2 + NHtBu⁻ (X = NHtBu, tert-butylamido)", "ωB97M-V": 3.63, "PBE0-D3(BJ)": 3.48, "r²SCAN-D4": 3.38, "B2GP-PLYP-D3(BJ)": 3.58, "CCSD(T)": 3.54}, {"member": "e⁻ + AlCl2(NMe2) → AlCl2 + NMe2⁻ (X = NMe2, dimethylamido)", "ωB97M-V": 3.58, "PBE0-D3(BJ)": 3.38, "r²SCAN-D4": 3.28, "B2GP-PLYP-D3(BJ)": 3.55, "CCSD(T)": 3.57}, {"member": "e⁻ + AlCl2(NEtMe) → AlCl2 + NEtMe⁻ (X = NEtMe, ethylmethylamido)", "ωB97M-V": 3.45, "PBE0-D3(BJ)": 3.25, "r²SCAN-D4": 3.15, "B2GP-PLYP-D3(BJ)": 3.41, "CCSD(T)": 3.43}, {"member": "e⁻ + AlCl2(NEt2) → AlCl2 + NEt2⁻ (X = NEt2, diethylamido)", "ωB97M-V": 3.35, "PBE0-D3(BJ)": 3.16, "r²SCAN-D4": 3.04, "B2GP-PLYP-D3(BJ)": 3.32, "CCSD(T)": 3.32}, {"member": "e⁻ + AlCl2(NiPr2) → AlCl2 + NiPr2⁻ (X = NiPr2, diisopropylamido)", "ωB97M-V": 3.27, "PBE0-D3(BJ)": 3.09, "r²SCAN-D4": 2.96, "B2GP-PLYP-D3(BJ)": 3.23}, {"member": "e⁻ + AlCl2(NC4H8) → AlCl2 + NC4H8⁻ (X = NC4H8, pyrrolidino)", "ωB97M-V": 3.51, "PBE0-D3(BJ)": 3.31, "r²SCAN-D4": 3.18, "B2GP-PLYP-D3(BJ)": 3.45, "CCSD(T)": 3.43}, {"member": "e⁻ + AlCl2(NSi2H6) → AlCl2 + NSi2H6⁻ (X = NSi2H6, disilylamido)", "ωB97M-V": 1.87, "PBE0-D3(BJ)": 1.72, "r²SCAN-D4": 1.62, "B2GP-PLYP-D3(BJ)": 1.93, "CCSD(T)": 1.85}, {"member": "e⁻ + AlCl2(hmds) → AlCl2 + hmds⁻ (X = hmds, bis(trimethylsilyl)amido)", "ωB97M-V": 2.34, "PBE0-D3(BJ)": 2.26, "r²SCAN-D4": 2.12, "B2GP-PLYP-D3(BJ)": 2.32}, {"member": "e⁻ + AlCl2(OH) → AlCl2 + OH⁻ (X = OH, hydroxo)", "ωB97M-V": 3.75, "PBE0-D3(BJ)": 3.59, "r²SCAN-D4": 3.61, "B2GP-PLYP-D3(BJ)": 3.65, "CCSD(T)": 3.7}, {"member": "e⁻ + AlCl2(OMe) → AlCl2 + OCH3⁻ (X = OMe, methoxo)", "ωB97M-V": 3.38, "PBE0-D3(BJ)": 3.15, "r²SCAN-D4": 3.14, "B2GP-PLYP-D3(BJ)": 3.35, "CCSD(T)": 3.39}, {"member": "e⁻ + AlCl2(OEt) → AlCl2 + OEt⁻ (X = OEt, ethoxo)", "ωB97M-V": 3.29, "PBE0-D3(BJ)": 3.06, "r²SCAN-D4": 3.03, "B2GP-PLYP-D3(BJ)": 3.25, "CCSD(T)": 3.28}, {"member": "e⁻ + AlCl2(OiPr) → AlCl2 + OiPr⁻ (X = OiPr, isopropoxo)", "ωB97M-V": 3.22, "PBE0-D3(BJ)": 3.0, "r²SCAN-D4": 2.95, "B2GP-PLYP-D3(BJ)": 3.16, "CCSD(T)": 3.19}, {"member": "e⁻ + AlCl2(OtBu) → AlCl2 + OtBu⁻ (X = OtBu, tert-butoxo)", "ωB97M-V": 3.21, "PBE0-D3(BJ)": 3.01, "r²SCAN-D4": 2.95, "B2GP-PLYP-D3(BJ)": 3.17, "CCSD(T)": 3.17}, {"member": "e⁻ + AlCl2(OCH2CF3) → AlCl2 + OCH2CF3⁻ (X = OCH2CF3, 2,2,2-trifluoroethoxo)", "ωB97M-V": 2.63, "PBE0-D3(BJ)": 2.4, "r²SCAN-D4": 2.42, "B2GP-PLYP-D3(BJ)": 2.55, "CCSD(T)": 2.62}, {"member": "e⁻ + AlCl2(OPh) → AlCl2 + OPh⁻ (X = OPh, phenoxo)", "ωB97M-V": 1.94, "PBE0-D3(BJ)": 1.71, "r²SCAN-D4": 1.68, "B2GP-PLYP-D3(BJ)": 1.89, "CCSD(T)": 1.94}, {"member": "e⁻ + AlCl2(OSiH3) → AlCl2 + SiH3O⁻ (X = OSiH3, siloxo)", "ωB97M-V": 2.54, "PBE0-D3(BJ)": 2.36, "r²SCAN-D4": 2.33, "B2GP-PLYP-D3(BJ)": 2.55, "CCSD(T)": 2.55}, {"member": "e⁻ + AlCl2(OSiMe3) → AlCl2 + OSiMe3⁻ (X = OSiMe3, trimethylsiloxo)", "ωB97M-V": 2.85, "PBE0-D3(BJ)": 2.71, "r²SCAN-D4": 2.66, "B2GP-PLYP-D3(BJ)": 2.82, "CCSD(T)": 2.79}, {"member": "e⁻ + AlCl2(SH) → AlCl2 + SH⁻ (X = SH, sulfanyl)", "ωB97M-V": 1.78, "PBE0-D3(BJ)": 1.68, "r²SCAN-D4": 1.65, "B2GP-PLYP-D3(BJ)": 1.75, "CCSD(T)": 1.76}, {"member": "e⁻ + AlCl2(SMe) → AlCl2 + SMe⁻ (X = SMe, methanethiolato)", "ωB97M-V": 2.03, "PBE0-D3(BJ)": 1.96, "r²SCAN-D4": 1.92, "B2GP-PLYP-D3(BJ)": 2.02, "CCSD(T)": 2.01}, {"member": "e⁻ + AlCl2(StBu) → AlCl2 + StBu⁻ (X = StBu, tert-butanethiolato)", "ωB97M-V": 1.86, "PBE0-D3(BJ)": 1.8, "r²SCAN-D4": 1.73, "B2GP-PLYP-D3(BJ)": 1.85, "CCSD(T)": 1.81}, {"member": "e⁻ + AlCl2(hfac) → AlCl2 + hfac⁻ (X = hfac, hexafluoroacetylacetonato)", "ωB97M-V": 1.95, "PBE0-D3(BJ)": 1.77, "r²SCAN-D4": 1.78, "B2GP-PLYP-D3(BJ)": 1.9}, {"member": "e⁻ + AlCl2(Me-amd) → AlCl2 + Me-amd⁻ (X = Me-amd, N,N'-dimethylacetamidinato)", "ωB97M-V": 3.69, "PBE0-D3(BJ)": 3.58, "r²SCAN-D4": 3.48, "B2GP-PLYP-D3(BJ)": 3.67, "CCSD(T)": 3.64}, {"member": "e⁻ + AlCl2(iPr-amd) → AlCl2 + iPr-amd⁻ (X = iPr-amd, N,N'-diisopropylacetamidinato)", "ωB97M-V": 3.62, "PBE0-D3(BJ)": 3.52, "r²SCAN-D4": 3.4, "B2GP-PLYP-D3(BJ)": 3.6}, {"member": "e⁻ + AlCl2(dmae) → AlCl2 + dmae⁻ (X = dmae, 2-dimethylaminoethoxo)", "ωB97M-V": 4.46, "PBE0-D3(BJ)": 4.23, "r²SCAN-D4": 4.16, "B2GP-PLYP-D3(BJ)": 4.44, "CCSD(T)": 4.47}, {"member": "e⁻ + AlCl2(dmp) → AlCl2 + dmp⁻ (X = dmp, 3-dimethylaminopropyl)", "ωB97M-V": 4.82, "PBE0-D3(BJ)": 4.71, "r²SCAN-D4": 4.57, "B2GP-PLYP-D3(BJ)": 4.82, "CCSD(T)": 4.78}], "agreement": {"margin": 0.05, "all methods": {"on_each_member's_sign": {"agree": 49, "disagree": 0, "too_close_to_tell": 1}, "on_each_pair's_order": {"agree": 1113, "disagree": 12, "too_close_to_tell": 100}}, "PBE0-D3(BJ) against ωB97M-V": {"on_each_member's_sign": {"agree": 49, "disagree": 0, "too_close_to_tell": 1}, "on_each_pair's_order": {"agree": 1152, "disagree": 2, "too_close_to_tell": 71}, "mean_difference": -0.13, "mean_absolute_difference_as_percent_of_the_mean_size": 4.7, "mean_absolute_difference_in_changes_between_members_as_percent_of_their_mean_size": 7.2}, "r²SCAN-D4 against ωB97M-V": {"on_each_member's_sign": {"agree": 49, "disagree": 0, "too_close_to_tell": 1}, "on_each_pair's_order": {"agree": 1145, "disagree": 1, "too_close_to_tell": 79}, "mean_difference": -0.204, "mean_absolute_difference_as_percent_of_the_mean_size": 7.2, "mean_absolute_difference_in_changes_between_members_as_percent_of_their_mean_size": 8.2}, "B2GP-PLYP-D3(BJ) against ωB97M-V": {"on_each_member's_sign": {"agree": 49, "disagree": 0, "too_close_to_tell": 1}, "on_each_pair's_order": {"agree": 1152, "disagree": 3, "too_close_to_tell": 70}, "mean_difference": -0.0318, "mean_absolute_difference_as_percent_of_the_mean_size": 1.9, "mean_absolute_difference_in_changes_between_members_as_percent_of_their_mean_size": 5.6}, "CCSD(T) against ωB97M-V": {"on_each_member's_sign": {"agree": 45, "disagree": 0, "too_close_to_tell": 1}, "on_each_pair's_order": {"agree": 976, "disagree": 0, "too_close_to_tell": 59}, "mean_difference": -0.0398, "mean_absolute_difference_as_percent_of_the_mean_size": 1.9, "mean_absolute_difference_in_changes_between_members_as_percent_of_their_mean_size": 5.6}}}, {"quantity": "the threshold at 0 K of dissociative ionisation, in eV", "methods_and_checks": ["A threshold is the least energy that an electron has to bring for the parts at rest, with no barrier or resonance calculated, and a negative one means that the step gives out energy. Single points in PySCF, in a triple-zeta basis with diffuse functions (quadruple zeta for CCSD(T)), on ωB97X-D3(BJ) structures, with a shared spin–orbit shift and, unless the value is vertical, zero-point energy. A member may never have been made. Each ion has the lowest form that any start reached. Other isomers weren't searched for, and may lie lower. The check that follows covers only the members that are marked as within it. On 16 measured thresholds of dissociative ionisation (of halomethanes, three hydrides and three carbonyls), ωB97M-V is off by a mean of 0.25 eV (2.1%), which passes the limit of 3% that was set beforehand, as do its trends."], "members": [{"member": "e⁻ + AlCpCl2 → AlCl2⁺ + Cp + 2 e⁻ (X = Cp)", "ωB97M-V": 11.25, "PBE0-D3(BJ)": 11.3, "r²SCAN-D4": 11.2, "B2GP-PLYP-D3(BJ)": 11.22, "CCSD(T)": 11.25}, {"member": "e⁻ + AlHCl2 → AlCl2⁺ + H + 2 e⁻ (X = H)", "ωB97M-V": 11.35, "PBE0-D3(BJ)": 11.29, "r²SCAN-D4": 11.34, "B2GP-PLYP-D3(BJ)": 11.29, "CCSD(T)": 11.41}, {"member": "e⁻ + AlMeCl2 → AlCl2⁺ + CH3 + 2 e⁻ (X = Me)", "ωB97M-V": 11.4, "PBE0-D3(BJ)": 11.37, "r²SCAN-D4": 11.25, "B2GP-PLYP-D3(BJ)": 11.31, "CCSD(T)": 11.4}, {"member": "e⁻ + AlEtCl2 → AlCl2⁺ + C2H5 + 2 e⁻ (X = Et)", "ωB97M-V": 11.15, "PBE0-D3(BJ)": 11.11, "r²SCAN-D4": 10.98, "B2GP-PLYP-D3(BJ)": 11.09, "CCSD(T)": 11.18}, {"member": "e⁻ + Al(nPr)Cl2 → AlCl2⁺ + nPr + 2 e⁻ (X = nPr, propyl)", "ωB97M-V": 11.19, "PBE0-D3(BJ)": 11.16, "r²SCAN-D4": 11.03, "B2GP-PLYP-D3(BJ)": 11.12, "CCSD(T)": 11.22}, {"member": "e⁻ + Al(iPr)Cl2 → AlCl2⁺ + iPr + 2 e⁻ (X = iPr, isopropyl)", "ωB97M-V": 10.93, "PBE0-D3(BJ)": 10.88, "r²SCAN-D4": 10.74, "B2GP-PLYP-D3(BJ)": 10.88, "CCSD(T)": 10.99}, {"member": "e⁻ + Al(nBu)Cl2 → AlCl2⁺ + nBu + 2 e⁻ (X = nBu, butyl)", "ωB97M-V": 11.26, "PBE0-D3(BJ)": 11.23, "r²SCAN-D4": 11.08, "B2GP-PLYP-D3(BJ)": 11.17, "CCSD(T)": 11.26}, {"member": "e⁻ + Al(iBu)Cl2 → AlCl2⁺ + iBu + 2 e⁻ (X = iBu, isobutyl)", "ωB97M-V": 11.25, "PBE0-D3(BJ)": 11.21, "r²SCAN-D4": 11.07, "B2GP-PLYP-D3(BJ)": 11.18, "CCSD(T)": 11.26}, {"member": "e⁻ + Al(tBu)Cl2 → AlCl2⁺ + tBu + 2 e⁻ (X = tBu, tert-butyl)", "ωB97M-V": 10.82, "PBE0-D3(BJ)": 10.74, "r²SCAN-D4": 10.6, "B2GP-PLYP-D3(BJ)": 10.79, "CCSD(T)": 10.89}, {"member": "e⁻ + Al(CH2tBu)Cl2 → AlCl2⁺ + CH2tBu + 2 e⁻ (X = CH2tBu, neopentyl)", "ωB97M-V": 11.28, "PBE0-D3(BJ)": 11.23, "r²SCAN-D4": 11.09, "B2GP-PLYP-D3(BJ)": 11.2, "CCSD(T)": 11.28}, {"member": "e⁻ + Al(CH2SiMe3)Cl2 → AlCl2⁺ + CH2SiMe3 + 2 e⁻ (X = CH2SiMe3, trimethylsilylmethyl)", "ωB97M-V": 11.49, "PBE0-D3(BJ)": 11.48, "r²SCAN-D4": 11.34, "B2GP-PLYP-D3(BJ)": 11.43, "CCSD(T)": 11.49}, {"member": "e⁻ + Al(CH2Ph)Cl2 → AlCl2⁺ + CH2Ph + 2 e⁻ (X = CH2Ph, benzyl)", "note": "In the reference determinant of B2GP-PLYP-D3(BJ), CH2Ph is a mixture of spins (⟨S²⟩ is 0.95, against 0.75 for a pure doublet), which makes B2GP-PLYP-D3(BJ) less sure.", "ωB97M-V": 10.83, "PBE0-D3(BJ)": 10.8, "r²SCAN-D4": 10.67, "B2GP-PLYP-D3(BJ)": 10.94, "CCSD(T)": 10.89}, {"member": "e⁻ + Al(CF3)Cl2 → AlCl2⁺ + CF3 + 2 e⁻ (X = CF3, trifluoromethyl)", "ωB97M-V": 11.12, "PBE0-D3(BJ)": 10.97, "r²SCAN-D4": 10.93, "B2GP-PLYP-D3(BJ)": 11.0, "CCSD(T)": 11.13}, {"member": "e⁻ + Al(vinyl)Cl2 → AlCl2⁺ + C2H3 + 2 e⁻ (X = vinyl, vinyl)", "ωB97M-V": 11.74, "PBE0-D3(BJ)": 11.7, "r²SCAN-D4": 11.58, "B2GP-PLYP-D3(BJ)": 11.73, "CCSD(T)": 11.77}, {"member": "e⁻ + AlPhCl2 → AlCl2⁺ + Ph + 2 e⁻ (X = Ph)", "ωB97M-V": 11.85, "PBE0-D3(BJ)": 11.8, "r²SCAN-D4": 11.67, "B2GP-PLYP-D3(BJ)": 11.89, "CCSD(T)": 11.91}, {"member": "e⁻ + Al(SiH3)Cl2 → AlCl2⁺ + SiH3 + 2 e⁻ (X = SiH3, silyl)", "ωB97M-V": 10.8, "PBE0-D3(BJ)": 10.85, "r²SCAN-D4": 10.74, "B2GP-PLYP-D3(BJ)": 10.79, "CCSD(T)": 10.86}, {"member": "e⁻ + Al(SiMe3)Cl2 → AlCl2⁺ + SiMe3 + 2 e⁻ (X = SiMe3, trimethylsilyl)", "ωB97M-V": 10.91, "PBE0-D3(BJ)": 10.93, "r²SCAN-D4": 10.8, "B2GP-PLYP-D3(BJ)": 10.88, "CCSD(T)": 10.95}, {"member": "e⁻ + Al(SiCl3)Cl2 → AlCl2⁺ + SiCl3 + 2 e⁻ (X = SiCl3, trichlorosilyl)", "ωB97M-V": 10.79, "PBE0-D3(BJ)": 10.82, "r²SCAN-D4": 10.69, "B2GP-PLYP-D3(BJ)": 10.8, "CCSD(T)": 10.88}, {"member": "e⁻ + Al(GeH3)Cl2 → AlCl2⁺ + GeH3 + 2 e⁻ (X = GeH3, germyl)", "ωB97M-V": 10.7, "PBE0-D3(BJ)": 10.81, "r²SCAN-D4": 10.73, "B2GP-PLYP-D3(BJ)": 10.78, "CCSD(T)": 10.81}, {"member": "e⁻ + AlFCl2 → AlCl2⁺ + F + 2 e⁻ (X = F)", "ωB97M-V": 14.35, "PBE0-D3(BJ)": 14.26, "r²SCAN-D4": 14.42, "B2GP-PLYP-D3(BJ)": 14.36, "CCSD(T)": 14.49}, {"member": "e⁻ + AlCl3 → AlCl2⁺ + Cl + 2 e⁻ (X = Cl)", "ωB97M-V": 12.74, "PBE0-D3(BJ)": 12.75, "r²SCAN-D4": 12.82, "B2GP-PLYP-D3(BJ)": 12.69, "CCSD(T)": 12.79}, {"member": "e⁻ + AlCl2Br → AlCl2⁺ + Br + 2 e⁻ (X = Br)", "ωB97M-V": 11.97, "PBE0-D3(BJ)": 12.08, "r²SCAN-D4": 12.15, "B2GP-PLYP-D3(BJ)": 12.01, "CCSD(T)": 12.07}, {"member": "e⁻ + AlCl2(NCO) → AlCl2⁺ + NCO + 2 e⁻ (X = NCO, isocyanato)", "ωB97M-V": 12.94, "PBE0-D3(BJ)": 12.97, "r²SCAN-D4": 12.95, "B2GP-PLYP-D3(BJ)": 13.08, "CCSD(T)": 13.04}, {"member": "e⁻ + AlCl2(NH2) → AlCl2⁺ + NH2 + 2 e⁻ (X = NH2, amido)", "ωB97M-V": 12.37, "PBE0-D3(BJ)": 12.31, "r²SCAN-D4": 12.28, "B2GP-PLYP-D3(BJ)": 12.35, "CCSD(T)": 12.43}, {"member": "e⁻ + AlCl2(NHMe) → AlCl2⁺ + NHMe + 2 e⁻ (X = NHMe, methylamido)", "ωB97M-V": 12.05, "PBE0-D3(BJ)": 11.98, "r²SCAN-D4": 11.93, "B2GP-PLYP-D3(BJ)": 12.07, "CCSD(T)": 12.14}, {"member": "e⁻ + AlCl2(NHtBu) → AlCl2⁺ + NHtBu + 2 e⁻ (X = NHtBu, tert-butylamido)", "ωB97M-V": 12.1, "PBE0-D3(BJ)": 12.02, "r²SCAN-D4": 11.97, "B2GP-PLYP-D3(BJ)": 12.12, "CCSD(T)": 12.18}, {"member": "e⁻ + AlCl2(NMe2) → AlCl2⁺ + NMe2 + 2 e⁻ (X = NMe2, dimethylamido)", "ωB97M-V": 11.78, "PBE0-D3(BJ)": 11.71, "r²SCAN-D4": 11.64, "B2GP-PLYP-D3(BJ)": 11.83, "CCSD(T)": 11.9}, {"member": "e⁻ + AlCl2(NEtMe) → AlCl2⁺ + NEtMe + 2 e⁻ (X = NEtMe, ethylmethylamido)", "ωB97M-V": 11.75, "PBE0-D3(BJ)": 11.69, "r²SCAN-D4": 11.61, "B2GP-PLYP-D3(BJ)": 11.8, "CCSD(T)": 11.88}, {"member": "e⁻ + AlCl2(NEt2) → AlCl2⁺ + NEt2 + 2 e⁻ (X = NEt2, diethylamido)", "ωB97M-V": 11.74, "PBE0-D3(BJ)": 11.67, "r²SCAN-D4": 11.6, "B2GP-PLYP-D3(BJ)": 11.8, "CCSD(T)": 11.87}, {"member": "e⁻ + AlCl2(NiPr2) → AlCl2⁺ + NiPr2 + 2 e⁻ (X = NiPr2, diisopropylamido)", "ωB97M-V": 11.74, "PBE0-D3(BJ)": 11.67, "r²SCAN-D4": 11.57, "B2GP-PLYP-D3(BJ)": 11.78}, {"member": "e⁻ + AlCl2(NC4H8) → AlCl2⁺ + NC4H8 + 2 e⁻ (X = NC4H8, pyrrolidino)", "ωB97M-V": 11.74, "PBE0-D3(BJ)": 11.66, "r²SCAN-D4": 11.59, "B2GP-PLYP-D3(BJ)": 11.8, "CCSD(T)": 11.87}, {"member": "e⁻ + AlCl2(NSi2H6) → AlCl2⁺ + NSi2H6 + 2 e⁻ (X = NSi2H6, disilylamido)", "ωB97M-V": 12.58, "PBE0-D3(BJ)": 12.52, "r²SCAN-D4": 12.43, "B2GP-PLYP-D3(BJ)": 12.68, "CCSD(T)": 12.71}, {"member": "e⁻ + AlCl2(hmds) → AlCl2⁺ + hmds + 2 e⁻ (X = hmds, bis(trimethylsilyl)amido)", "ωB97M-V": 12.68, "PBE0-D3(BJ)": 12.64, "r²SCAN-D4": 12.52, "B2GP-PLYP-D3(BJ)": 12.75}, {"member": "e⁻ + AlCl2(OH) → AlCl2⁺ + OH + 2 e⁻ (X = OH, hydroxo)", "ωB97M-V": 13.19, "PBE0-D3(BJ)": 13.11, "r²SCAN-D4": 13.18, "B2GP-PLYP-D3(BJ)": 13.2, "CCSD(T)": 13.3}, {"member": "e⁻ + AlCl2(OMe) → AlCl2⁺ + OCH3 + 2 e⁻ (X = OMe, methoxo)", "ωB97M-V": 12.58, "PBE0-D3(BJ)": 12.47, "r²SCAN-D4": 12.49, "B2GP-PLYP-D3(BJ)": 12.66, "CCSD(T)": 12.75}, {"member": "e⁻ + AlCl2(OEt) → AlCl2⁺ + OEt + 2 e⁻ (X = OEt, ethoxo)", "note": "OEt keeps 1 imaginary mode, of up to 64i cm⁻¹, which pushing the atoms that way didn't remove.", "ωB97M-V": 12.57, "PBE0-D3(BJ)": 12.46, "r²SCAN-D4": 12.48, "B2GP-PLYP-D3(BJ)": 12.67, "CCSD(T)": 12.75}, {"member": "e⁻ + AlCl2(OiPr) → AlCl2⁺ + OiPr + 2 e⁻ (X = OiPr, isopropoxo)", "ωB97M-V": 12.67, "PBE0-D3(BJ)": 12.57, "r²SCAN-D4": 12.58, "B2GP-PLYP-D3(BJ)": 12.75, "CCSD(T)": 12.84}, {"member": "e⁻ + AlCl2(OtBu) → AlCl2⁺ + OtBu + 2 e⁻ (X = OtBu, tert-butoxo)", "ωB97M-V": 12.72, "PBE0-D3(BJ)": 12.61, "r²SCAN-D4": 12.62, "B2GP-PLYP-D3(BJ)": 12.81, "CCSD(T)": 12.88}, {"member": "e⁻ + AlCl2(OCH2CF3) → AlCl2⁺ + OCH2CF3 + 2 e⁻ (X = OCH2CF3, 2,2,2-trifluoroethoxo)", "ωB97M-V": 12.82, "PBE0-D3(BJ)": 12.67, "r²SCAN-D4": 12.74, "B2GP-PLYP-D3(BJ)": 12.86, "CCSD(T)": 12.97}, {"member": "e⁻ + AlCl2(OPh) → AlCl2⁺ + OPh + 2 e⁻ (X = OPh, phenoxo)", "note": "In the reference determinant of B2GP-PLYP-D3(BJ), OPh is a mixture of spins (⟨S²⟩ is 0.97, against 0.75 for a pure doublet), which makes B2GP-PLYP-D3(BJ) less sure.", "ωB97M-V": 11.87, "PBE0-D3(BJ)": 11.81, "r²SCAN-D4": 11.8, "B2GP-PLYP-D3(BJ)": 12.11, "CCSD(T)": 12.04}, {"member": "e⁻ + AlCl2(OSiH3) → AlCl2⁺ + SiH3O + 2 e⁻ (X = OSiH3, siloxo)", "ωB97M-V": 13.44, "PBE0-D3(BJ)": 13.35, "r²SCAN-D4": 13.37, "B2GP-PLYP-D3(BJ)": 13.57, "CCSD(T)": 13.64}, {"member": "e⁻ + AlCl2(OSiMe3) → AlCl2⁺ + OSiMe3 + 2 e⁻ (X = OSiMe3, trimethylsiloxo)", "ωB97M-V": 13.48, "PBE0-D3(BJ)": 13.38, "r²SCAN-D4": 13.39, "B2GP-PLYP-D3(BJ)": 13.6, "CCSD(T)": 13.66}, {"member": "e⁻ + AlCl2(SH) → AlCl2⁺ + SH + 2 e⁻ (X = SH, sulfanyl)", "ωB97M-V": 11.77, "PBE0-D3(BJ)": 11.81, "r²SCAN-D4": 11.81, "B2GP-PLYP-D3(BJ)": 11.74, "CCSD(T)": 11.83}, {"member": "e⁻ + AlCl2(SMe) → AlCl2⁺ + SMe + 2 e⁻ (X = SMe, methanethiolato)", "ωB97M-V": 11.56, "PBE0-D3(BJ)": 11.59, "r²SCAN-D4": 11.57, "B2GP-PLYP-D3(BJ)": 11.56, "CCSD(T)": 11.64}, {"member": "e⁻ + AlCl2(StBu) → AlCl2⁺ + StBu + 2 e⁻ (X = StBu, tert-butanethiolato)", "ωB97M-V": 11.63, "PBE0-D3(BJ)": 11.67, "r²SCAN-D4": 11.64, "B2GP-PLYP-D3(BJ)": 11.64, "CCSD(T)": 11.7}, {"member": "e⁻ + AlCl2(hfac) → AlCl2⁺ + hfac + 2 e⁻ (X = hfac, hexafluoroacetylacetonato)", "ωB97M-V": 13.68, "PBE0-D3(BJ)": 13.69, "r²SCAN-D4": 13.75, "B2GP-PLYP-D3(BJ)": 13.88}, {"member": "e⁻ + AlCl2(Me-amd) → AlCl2⁺ + Me-amd + 2 e⁻ (X = Me-amd, N,N'-dimethylacetamidinato)", "ωB97M-V": 13.11, "PBE0-D3(BJ)": 13.09, "r²SCAN-D4": 13.01, "B2GP-PLYP-D3(BJ)": 13.26, "CCSD(T)": 13.21}, {"member": "e⁻ + AlCl2(iPr-amd) → AlCl2⁺ + iPr-amd + 2 e⁻ (X = iPr-amd, N,N'-diisopropylacetamidinato)", "ωB97M-V": 13.25, "PBE0-D3(BJ)": 13.24, "r²SCAN-D4": 13.14, "B2GP-PLYP-D3(BJ)": 13.4}, {"member": "e⁻ + AlCl2(dmae) → AlCl2⁺ + dmae + 2 e⁻ (X = dmae, 2-dimethylaminoethoxo)", "ωB97M-V": 13.93, "PBE0-D3(BJ)": 13.74, "r²SCAN-D4": 13.61, "B2GP-PLYP-D3(BJ)": 14.08, "CCSD(T)": 14.13}, {"member": "e⁻ + AlCl2(dmp) → AlCl2⁺ + dmp + 2 e⁻ (X = dmp, 3-dimethylaminopropyl)", "ωB97M-V": 12.59, "PBE0-D3(BJ)": 12.53, "r²SCAN-D4": 12.4, "B2GP-PLYP-D3(BJ)": 12.57, "CCSD(T)": 12.67}], "agreement": {"margin": 0.05, "all methods": {"on_each_member's_sign": {"agree": 50, "disagree": 0}, "on_each_pair's_order": {"agree": 1121, "disagree": 25, "too_close_to_tell": 79}}, "PBE0-D3(BJ) against ωB97M-V": {"on_each_member's_sign": {"agree": 50, "disagree": 0}, "on_each_pair's_order": {"agree": 1151, "disagree": 4, "too_close_to_tell": 70}, "mean_difference": -0.042, "mean_absolute_difference_as_percent_of_the_mean_size": 0.5, "mean_absolute_difference_in_changes_between_members_as_percent_of_their_mean_size": 6.6}, "r²SCAN-D4 against ωB97M-V": {"on_each_member's_sign": {"agree": 50, "disagree": 0}, "on_each_pair's_order": {"agree": 1142, "disagree": 9, "too_close_to_tell": 74}, "mean_difference": -0.0982, "mean_absolute_difference_as_percent_of_the_mean_size": 1.0, "mean_absolute_difference_in_changes_between_members_as_percent_of_their_mean_size": 9.7}, "B2GP-PLYP-D3(BJ) against ωB97M-V": {"on_each_member's_sign": {"agree": 50, "disagree": 0}, "on_each_pair's_order": {"agree": 1159, "disagree": 6, "too_close_to_tell": 60}, "mean_difference": 0.0294, "mean_absolute_difference_as_percent_of_the_mean_size": 0.6, "mean_absolute_difference_in_changes_between_members_as_percent_of_their_mean_size": 8.9}, "CCSD(T) against ωB97M-V": {"on_each_member's_sign": {"agree": 46, "disagree": 0}, "on_each_pair's_order": {"agree": 981, "disagree": 0, "too_close_to_tell": 54}, "mean_difference": 0.0883, "mean_absolute_difference_as_percent_of_the_mean_size": 0.7, "mean_absolute_difference_in_changes_between_members_as_percent_of_their_mean_size": 6.7}}}, {"quantity": "the threshold at 0 K of dissociative attachment, with the electron on what remains, in eV", "methods_and_checks": ["A threshold is the least energy that an electron has to bring for the parts at rest, with no barrier or resonance calculated, and a negative one means that the step gives out energy. Single points in PySCF, in a triple-zeta basis with diffuse functions (quadruple zeta for CCSD(T)), on ωB97X-D3(BJ) structures, with a shared spin–orbit shift and, unless the value is vertical, zero-point energy. A member may never have been made. Each ion has the lowest form that any start reached. Other isomers weren't searched for, and may lie lower. Thresholds of attachment aren't checked against measurements."], "members": [{"member": "e⁻ + AlCpCl2 → AlCl2⁻ + Cp (X = Cp)", "ωB97M-V": 1.09, "PBE0-D3(BJ)": 1.14, "r²SCAN-D4": 1.15, "B2GP-PLYP-D3(BJ)": 1.16, "CCSD(T)": 1.08}, {"member": "e⁻ + AlHCl2 → AlCl2⁻ + H (X = H)", "ωB97M-V": 1.19, "PBE0-D3(BJ)": 1.13, "r²SCAN-D4": 1.3, "B2GP-PLYP-D3(BJ)": 1.23, "CCSD(T)": 1.24}, {"member": "e⁻ + AlMeCl2 → AlCl2⁻ + CH3 (X = Me)", "ωB97M-V": 1.23, "PBE0-D3(BJ)": 1.21, "r²SCAN-D4": 1.2, "B2GP-PLYP-D3(BJ)": 1.25, "CCSD(T)": 1.23}, {"member": "e⁻ + AlEtCl2 → AlCl2⁻ + C2H5 (X = Et)", "ωB97M-V": 0.99, "PBE0-D3(BJ)": 0.95, "r²SCAN-D4": 0.94, "B2GP-PLYP-D3(BJ)": 1.03, "CCSD(T)": 1.01}, {"member": "e⁻ + Al(nPr)Cl2 → AlCl2⁻ + nPr (X = nPr, propyl)", "ωB97M-V": 1.03, "PBE0-D3(BJ)": 0.99, "r²SCAN-D4": 0.98, "B2GP-PLYP-D3(BJ)": 1.06, "CCSD(T)": 1.05}, {"member": "e⁻ + Al(iPr)Cl2 → AlCl2⁻ + iPr (X = iPr, isopropyl)", "ωB97M-V": 0.77, "PBE0-D3(BJ)": 0.71, "r²SCAN-D4": 0.69, "B2GP-PLYP-D3(BJ)": 0.82, "CCSD(T)": 0.82}, {"member": "e⁻ + Al(nBu)Cl2 → AlCl2⁻ + nBu (X = nBu, butyl)", "ωB97M-V": 1.1, "PBE0-D3(BJ)": 1.07, "r²SCAN-D4": 1.04, "B2GP-PLYP-D3(BJ)": 1.11, "CCSD(T)": 1.09}, {"member": "e⁻ + Al(iBu)Cl2 → AlCl2⁻ + iBu (X = iBu, isobutyl)", "ωB97M-V": 1.09, "PBE0-D3(BJ)": 1.04, "r²SCAN-D4": 1.03, "B2GP-PLYP-D3(BJ)": 1.12, "CCSD(T)": 1.09}, {"member": "e⁻ + Al(tBu)Cl2 → AlCl2⁻ + tBu (X = tBu, tert-butyl)", "ωB97M-V": 0.66, "PBE0-D3(BJ)": 0.58, "r²SCAN-D4": 0.56, "B2GP-PLYP-D3(BJ)": 0.73, "CCSD(T)": 0.72}, {"member": "e⁻ + Al(CH2tBu)Cl2 → AlCl2⁻ + CH2tBu (X = CH2tBu, neopentyl)", "ωB97M-V": 1.12, "PBE0-D3(BJ)": 1.07, "r²SCAN-D4": 1.05, "B2GP-PLYP-D3(BJ)": 1.14, "CCSD(T)": 1.11}, {"member": "e⁻ + Al(CH2SiMe3)Cl2 → AlCl2⁻ + CH2SiMe3 (X = CH2SiMe3, trimethylsilylmethyl)", "ωB97M-V": 1.33, "PBE0-D3(BJ)": 1.32, "r²SCAN-D4": 1.3, "B2GP-PLYP-D3(BJ)": 1.37, "CCSD(T)": 1.32}, {"member": "e⁻ + Al(CH2Ph)Cl2 → AlCl2⁻ + CH2Ph (X = CH2Ph, benzyl)", "note": "In the reference determinant of B2GP-PLYP-D3(BJ), CH2Ph is a mixture of spins (⟨S²⟩ is 0.95, against 0.75 for a pure doublet), which makes B2GP-PLYP-D3(BJ) less sure.", "ωB97M-V": 0.67, "PBE0-D3(BJ)": 0.64, "r²SCAN-D4": 0.63, "B2GP-PLYP-D3(BJ)": 0.88, "CCSD(T)": 0.72}, {"member": "e⁻ + Al(CF3)Cl2 → AlCl2⁻ + CF3 (X = CF3, trifluoromethyl)", "ωB97M-V": 0.96, "PBE0-D3(BJ)": 0.81, "r²SCAN-D4": 0.89, "B2GP-PLYP-D3(BJ)": 0.94, "CCSD(T)": 0.96}, {"member": "e⁻ + Al(vinyl)Cl2 → AlCl2⁻ + C2H3 (X = vinyl, vinyl)", "ωB97M-V": 1.58, "PBE0-D3(BJ)": 1.54, "r²SCAN-D4": 1.54, "B2GP-PLYP-D3(BJ)": 1.67, "CCSD(T)": 1.6}, {"member": "e⁻ + AlPhCl2 → AlCl2⁻ + Ph (X = Ph)", "ωB97M-V": 1.69, "PBE0-D3(BJ)": 1.64, "r²SCAN-D4": 1.63, "B2GP-PLYP-D3(BJ)": 1.83, "CCSD(T)": 1.74}, {"member": "e⁻ + Al(SiH3)Cl2 → AlCl2⁻ + SiH3 (X = SiH3, silyl)", "ωB97M-V": 0.64, "PBE0-D3(BJ)": 0.69, "r²SCAN-D4": 0.69, "B2GP-PLYP-D3(BJ)": 0.73, "CCSD(T)": 0.69}, {"member": "e⁻ + Al(SiMe3)Cl2 → AlCl2⁻ + SiMe3 (X = SiMe3, trimethylsilyl)", "ωB97M-V": 0.75, "PBE0-D3(BJ)": 0.76, "r²SCAN-D4": 0.75, "B2GP-PLYP-D3(BJ)": 0.82, "CCSD(T)": 0.78}, {"member": "e⁻ + Al(SiCl3)Cl2 → AlCl2⁻ + SiCl3 (X = SiCl3, trichlorosilyl)", "ωB97M-V": 0.63, "PBE0-D3(BJ)": 0.66, "r²SCAN-D4": 0.64, "B2GP-PLYP-D3(BJ)": 0.74, "CCSD(T)": 0.71}, {"member": "e⁻ + Al(GeH3)Cl2 → AlCl2⁻ + GeH3 (X = GeH3, germyl)", "ωB97M-V": 0.54, "PBE0-D3(BJ)": 0.65, "r²SCAN-D4": 0.69, "B2GP-PLYP-D3(BJ)": 0.72, "CCSD(T)": 0.64}, {"member": "e⁻ + AlFCl2 → AlCl2⁻ + F (X = F)", "ωB97M-V": 4.19, "PBE0-D3(BJ)": 4.09, "r²SCAN-D4": 4.37, "B2GP-PLYP-D3(BJ)": 4.3, "CCSD(T)": 4.32}, {"member": "e⁻ + AlCl3 → AlCl2⁻ + Cl (X = Cl)", "ωB97M-V": 2.58, "PBE0-D3(BJ)": 2.58, "r²SCAN-D4": 2.77, "B2GP-PLYP-D3(BJ)": 2.63, "CCSD(T)": 2.62}, {"member": "e⁻ + AlCl2Br → AlCl2⁻ + Br (X = Br)", "ωB97M-V": 1.8, "PBE0-D3(BJ)": 1.92, "r²SCAN-D4": 2.1, "B2GP-PLYP-D3(BJ)": 1.95, "CCSD(T)": 1.9}, {"member": "e⁻ + AlCl2(NCO) → AlCl2⁻ + NCO (X = NCO, isocyanato)", "ωB97M-V": 2.78, "PBE0-D3(BJ)": 2.8, "r²SCAN-D4": 2.9, "B2GP-PLYP-D3(BJ)": 3.02, "CCSD(T)": 2.87}, {"member": "e⁻ + AlCl2(NH2) → AlCl2⁻ + NH2 (X = NH2, amido)", "ωB97M-V": 2.21, "PBE0-D3(BJ)": 2.14, "r²SCAN-D4": 2.24, "B2GP-PLYP-D3(BJ)": 2.29, "CCSD(T)": 2.26}, {"member": "e⁻ + AlCl2(NHMe) → AlCl2⁻ + NHMe (X = NHMe, methylamido)", "ωB97M-V": 1.89, "PBE0-D3(BJ)": 1.82, "r²SCAN-D4": 1.88, "B2GP-PLYP-D3(BJ)": 2.01, "CCSD(T)": 1.98}, {"member": "e⁻ + AlCl2(NHtBu) → AlCl2⁻ + NHtBu (X = NHtBu, tert-butylamido)", "ωB97M-V": 1.93, "PBE0-D3(BJ)": 1.86, "r²SCAN-D4": 1.92, "B2GP-PLYP-D3(BJ)": 2.06, "CCSD(T)": 2.01}, {"member": "e⁻ + AlCl2(NMe2) → AlCl2⁻ + NMe2 (X = NMe2, dimethylamido)", "ωB97M-V": 1.62, "PBE0-D3(BJ)": 1.55, "r²SCAN-D4": 1.6, "B2GP-PLYP-D3(BJ)": 1.77, "CCSD(T)": 1.73}, {"member": "e⁻ + AlCl2(NEtMe) → AlCl2⁻ + NEtMe (X = NEtMe, ethylmethylamido)", "ωB97M-V": 1.59, "PBE0-D3(BJ)": 1.52, "r²SCAN-D4": 1.57, "B2GP-PLYP-D3(BJ)": 1.74, "CCSD(T)": 1.71}, {"member": "e⁻ + AlCl2(NEt2) → AlCl2⁻ + NEt2 (X = NEt2, diethylamido)", "ωB97M-V": 1.58, "PBE0-D3(BJ)": 1.51, "r²SCAN-D4": 1.55, "B2GP-PLYP-D3(BJ)": 1.74, "CCSD(T)": 1.7}, {"member": "e⁻ + AlCl2(NiPr2) → AlCl2⁻ + NiPr2 (X = NiPr2, diisopropylamido)", "ωB97M-V": 1.58, "PBE0-D3(BJ)": 1.5, "r²SCAN-D4": 1.52, "B2GP-PLYP-D3(BJ)": 1.72}, {"member": "e⁻ + AlCl2(NC4H8) → AlCl2⁻ + NC4H8 (X = NC4H8, pyrrolidino)", "ωB97M-V": 1.58, "PBE0-D3(BJ)": 1.5, "r²SCAN-D4": 1.54, "B2GP-PLYP-D3(BJ)": 1.74, "CCSD(T)": 1.7}, {"member": "e⁻ + AlCl2(NSi2H6) → AlCl2⁻ + NSi2H6 (X = NSi2H6, disilylamido)", "ωB97M-V": 2.42, "PBE0-D3(BJ)": 2.35, "r²SCAN-D4": 2.39, "B2GP-PLYP-D3(BJ)": 2.62, "CCSD(T)": 2.54}, {"member": "e⁻ + AlCl2(hmds) → AlCl2⁻ + hmds (X = hmds, bis(trimethylsilyl)amido)", "ωB97M-V": 2.52, "PBE0-D3(BJ)": 2.47, "r²SCAN-D4": 2.48, "B2GP-PLYP-D3(BJ)": 2.69}, {"member": "e⁻ + AlCl2(OH) → AlCl2⁻ + OH (X = OH, hydroxo)", "ωB97M-V": 3.03, "PBE0-D3(BJ)": 2.95, "r²SCAN-D4": 3.13, "B2GP-PLYP-D3(BJ)": 3.14, "CCSD(T)": 3.13}, {"member": "e⁻ + AlCl2(OMe) → AlCl2⁻ + OCH3 (X = OMe, methoxo)", "ωB97M-V": 2.41, "PBE0-D3(BJ)": 2.3, "r²SCAN-D4": 2.44, "B2GP-PLYP-D3(BJ)": 2.6, "CCSD(T)": 2.58}, {"member": "e⁻ + AlCl2(OEt) → AlCl2⁻ + OEt (X = OEt, ethoxo)", "note": "OEt keeps 1 imaginary mode, of up to 64i cm⁻¹, which pushing the atoms that way didn't remove.", "ωB97M-V": 2.41, "PBE0-D3(BJ)": 2.29, "r²SCAN-D4": 2.43, "B2GP-PLYP-D3(BJ)": 2.61, "CCSD(T)": 2.58}, {"member": "e⁻ + AlCl2(OiPr) → AlCl2⁻ + OiPr (X = OiPr, isopropoxo)", "ωB97M-V": 2.51, "PBE0-D3(BJ)": 2.4, "r²SCAN-D4": 2.54, "B2GP-PLYP-D3(BJ)": 2.69, "CCSD(T)": 2.67}, {"member": "e⁻ + AlCl2(OtBu) → AlCl2⁻ + OtBu (X = OtBu, tert-butoxo)", "ωB97M-V": 2.56, "PBE0-D3(BJ)": 2.45, "r²SCAN-D4": 2.58, "B2GP-PLYP-D3(BJ)": 2.75, "CCSD(T)": 2.71}, {"member": "e⁻ + AlCl2(OCH2CF3) → AlCl2⁻ + OCH2CF3 (X = OCH2CF3, 2,2,2-trifluoroethoxo)", "ωB97M-V": 2.66, "PBE0-D3(BJ)": 2.51, "r²SCAN-D4": 2.7, "B2GP-PLYP-D3(BJ)": 2.8, "CCSD(T)": 2.8}, {"member": "e⁻ + AlCl2(OPh) → AlCl2⁻ + OPh (X = OPh, phenoxo)", "note": "In the reference determinant of B2GP-PLYP-D3(BJ), OPh is a mixture of spins (⟨S²⟩ is 0.97, against 0.75 for a pure doublet), which makes B2GP-PLYP-D3(BJ) less sure.", "ωB97M-V": 1.71, "PBE0-D3(BJ)": 1.64, "r²SCAN-D4": 1.75, "B2GP-PLYP-D3(BJ)": 2.05, "CCSD(T)": 1.87}, {"member": "e⁻ + AlCl2(OSiH3) → AlCl2⁻ + SiH3O (X = OSiH3, siloxo)", "ωB97M-V": 3.28, "PBE0-D3(BJ)": 3.19, "r²SCAN-D4": 3.33, "B2GP-PLYP-D3(BJ)": 3.51, "CCSD(T)": 3.47}, {"member": "e⁻ + AlCl2(OSiMe3) → AlCl2⁻ + OSiMe3 (X = OSiMe3, trimethylsiloxo)", "ωB97M-V": 3.32, "PBE0-D3(BJ)": 3.22, "r²SCAN-D4": 3.34, "B2GP-PLYP-D3(BJ)": 3.54, "CCSD(T)": 3.49}, {"member": "e⁻ + AlCl2(SH) → AlCl2⁻ + SH (X = SH, sulfanyl)", "ωB97M-V": 1.61, "PBE0-D3(BJ)": 1.65, "r²SCAN-D4": 1.76, "B2GP-PLYP-D3(BJ)": 1.68, "CCSD(T)": 1.66}, {"member": "e⁻ + AlCl2(SMe) → AlCl2⁻ + SMe (X = SMe, methanethiolato)", "ωB97M-V": 1.4, "PBE0-D3(BJ)": 1.42, "r²SCAN-D4": 1.53, "B2GP-PLYP-D3(BJ)": 1.5, "CCSD(T)": 1.47}, {"member": "e⁻ + AlCl2(StBu) → AlCl2⁻ + StBu (X = StBu, tert-butanethiolato)", "ωB97M-V": 1.47, "PBE0-D3(BJ)": 1.5, "r²SCAN-D4": 1.59, "B2GP-PLYP-D3(BJ)": 1.58, "CCSD(T)": 1.53}, {"member": "e⁻ + AlCl2(hfac) → AlCl2⁻ + hfac (X = hfac, hexafluoroacetylacetonato)", "ωB97M-V": 3.52, "PBE0-D3(BJ)": 3.53, "r²SCAN-D4": 3.71, "B2GP-PLYP-D3(BJ)": 3.83}, {"member": "e⁻ + AlCl2(Me-amd) → AlCl2⁻ + Me-amd (X = Me-amd, N,N'-dimethylacetamidinato)", "ωB97M-V": 2.95, "PBE0-D3(BJ)": 2.92, "r²SCAN-D4": 2.96, "B2GP-PLYP-D3(BJ)": 3.2, "CCSD(T)": 3.04}, {"member": "e⁻ + AlCl2(iPr-amd) → AlCl2⁻ + iPr-amd (X = iPr-amd, N,N'-diisopropylacetamidinato)", "ωB97M-V": 3.09, "PBE0-D3(BJ)": 3.07, "r²SCAN-D4": 3.1, "B2GP-PLYP-D3(BJ)": 3.34}, {"member": "e⁻ + AlCl2(dmae) → AlCl2⁻ + dmae (X = dmae, 2-dimethylaminoethoxo)", "ωB97M-V": 3.77, "PBE0-D3(BJ)": 3.57, "r²SCAN-D4": 3.57, "B2GP-PLYP-D3(BJ)": 4.02, "CCSD(T)": 3.96}, {"member": "e⁻ + AlCl2(dmp) → AlCl2⁻ + dmp (X = dmp, 3-dimethylaminopropyl)", "ωB97M-V": 2.43, "PBE0-D3(BJ)": 2.37, "r²SCAN-D4": 2.35, "B2GP-PLYP-D3(BJ)": 2.51, "CCSD(T)": 2.5}], "agreement": {"margin": 0.05, "all methods": {"on_each_member's_sign": {"agree": 50, "disagree": 0}, "on_each_pair's_order": {"agree": 1121, "disagree": 24, "too_close_to_tell": 80}}, "PBE0-D3(BJ) against ωB97M-V": {"on_each_member's_sign": {"agree": 50, "disagree": 0}, "on_each_pair's_order": {"agree": 1150, "disagree": 4, "too_close_to_tell": 71}, "mean_difference": -0.0454, "mean_absolute_difference_as_percent_of_the_mean_size": 3.5, "mean_absolute_difference_in_changes_between_members_as_percent_of_their_mean_size": 6.6}, "r²SCAN-D4 against ωB97M-V": {"on_each_member's_sign": {"agree": 50, "disagree": 0}, "on_each_pair's_order": {"agree": 1143, "disagree": 8, "too_close_to_tell": 74}, "mean_difference": 0.0176, "mean_absolute_difference_as_percent_of_the_mean_size": 3.7, "mean_absolute_difference_in_changes_between_members_as_percent_of_their_mean_size": 9.5}, "B2GP-PLYP-D3(BJ) against ωB97M-V": {"on_each_member's_sign": {"agree": 50, "disagree": 0}, "on_each_pair's_order": {"agree": 1159, "disagree": 6, "too_close_to_tell": 60}, "mean_difference": 0.13, "mean_absolute_difference_as_percent_of_the_mean_size": 7.0, "mean_absolute_difference_in_changes_between_members_as_percent_of_their_mean_size": 8.9}, "CCSD(T) against ωB97M-V": {"on_each_member's_sign": {"agree": 46, "disagree": 0}, "on_each_pair's_order": {"agree": 981, "disagree": 0, "too_close_to_tell": 54}, "mean_difference": 0.0793, "mean_absolute_difference_as_percent_of_the_mean_size": 4.5, "mean_absolute_difference_in_changes_between_members_as_percent_of_their_mean_size": 6.7}}}]}